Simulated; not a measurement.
{"formula": "AuSeO3", "space_group": "P-1", "property": "band gap", "method": {"name": "HSE06, without phonons or spin–orbit coupling, but for the values that name the coupling", "program": "dft", "known_error": "In our tests on 150 semiconductors to which it gave 1 to 4 eV, HSE06 missed the measured gap by 0.3 eV on average, and was up to about 1 eV too narrow in ionic ones."}, "notes": ["HSE06's band edges were sought on its k-mesh, at points where the ground state's bands lie at or near their edges, and where its own levels pointed to a narrower gap. So a place that symmetry doesn't fix is usually taken from those bands, and is only rough.", "The change that spin–orbit coupling makes to the gap is from HSE06 made self-consistent with it.", "Coordinates of k are in the reciprocal axes of the conventional cell."], "structure": {"cell": {"a": 4.79, "b": 5.74, "c": 6.713, "alpha": 106.17, "beta": 94.4, "gamma": 111.46}, "sites": [["Au", "1a", 0, 0, 0], ["Au", "1e", 0.5, 0.5, 0], ["Se", "2i", 0.1206, 0.7297, 0.3563], ["O", "2i", 0.1236, 0.9951, 0.2928], ["O", "2i", 0.168, 0.5441, 0.8304], ["O", "2i", 0.4398, 0.6863, 0.2819]], "relaxed_in": "r²SCAN+rVV10", "starting_structure": "a calculated one from the Alexandria database"}, "values": {"band_gap_eV": 1.33, "gap_type": "indirect", "valence_top_at": "zone-boundary point k = (0.5, −0.5, 0)", "conduction_bottom_at": "near k = (0.04, −0.42, 0.13)", "least_direct_gap_eV": 1.69, "least_direct_gap_at": "near k = (0.37, −0.39, 0.08)", "band_gap_with_spin_orbit_eV": 1.3, "least_direct_gap_with_spin_orbit_eV": 1.64}, "ground_state": {"method": "r²SCAN+rVV10", "program": "dft", "energy_above_hull_meV_per_atom": 68, "band_gap_eV": 0.5, "band_gap_with_spin_orbit_eV": 0.45, "magnetic_order": "none"}, "notes_on_the_results": {"notes": ["The remaining notes are on the crystal's structure and ground state.", "Another structure of this formula, one from Alexandria in space group P-1 too but with its atoms arranged differently, lies 35 meV per atom below the crystal."]}, "run_times": {"this_property": ["HSE06 single point with band energies, 2 runs (10 atoms): 13 s (36 k-points, bands at 3 k-points) and 25 s (120 k-points, bands at 6 k-points) on 16 vCPUs (AMD EPYC).", "HSE06+SOC single point with band energies (10 atoms, 36 k-points, bands at 3 k-points): 95 s on 16 vCPUs (AMD EPYC).", "Together these used 35 vCPU-minutes."]}}